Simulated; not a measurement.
{"formula": "CoAs", "space_group": "Pnma", "property": "magnetic ground state among collinear orders", "method": {"name": "r²SCAN", "program": "dft", "known_error": "On metals of V to Ni other than oxides and halides in our tests, it told rightly whether a magnet has a net moment or is an antiferromagnet in 82 of 96, made strong magnets' net moments 14% too large on average, and gave moments to 13 of 22 that have no magnetic order."}, "notes": ["The moments are spins alone, and a site's is that within a sphere whose radius is about 0.4 of its atom's shortest bond.", "The polarisation is averaged over about 0.1 eV.", "Moments that are too large can reverse the polarisation's sign, as they do in iron.", "r²SCAN puts the magnetic metals Cr, Fe and Co too low in energy beside many of their compounds, so one that has been made can seem unstable, most of all where that element is among its competing phases.", "In our tests r²SCAN made most magnetic metals' net moments too large, a few by over half. A weak moment can be several times too large, and even a large one may not be real."], "caution": "Some of these results are doubtful; see the notes after them.", "structure": {"cell": {"a": 5.218, "b": 3.455, "c": 5.861}, "sites": [["Co", "4c", -0.0014, 0.25, 0.2055], ["As", "4c", 0.2034, 0.25, 0.5856]], "relaxed_in": "r²SCAN", "starting_structure": "a measured one from the Crystallography Open Database"}, "values": {"magnetic_order": "ferromagnetic", "kind_of_order_is_decided_in_this_method": true, "net_moment_μB_per_formula_unit": 0.34, "magnetisation_T": 0.15, "site_moments_μB": {"Co": 0.38}, "spin_polarisation_at_fermi_level_percent": 48, "list_of_orders": [{"order": "parallel spins", "energy_meV_per_magnetic_atom": 0}, {"order": "spins opposed in none of the Co–Co pairs at 2.66 Å, half at 2.96 Å and all at 5.86 Å", "energy_meV_per_magnetic_atom": 11.3}, {"order": "spins opposed in none of the Co–Co pairs at 2.66 Å, half at 2.96 Å and none at 5.86 Å (0.5 μB on Co)", "energy_meV_per_magnetic_atom": 11.7}, {"order": "spins opposed in half of the Co–Co pairs at 2.66 Å, half at 2.96 Å and all at 5.86 Å (0.5 μB on Co)", "energy_meV_per_magnetic_atom": 22}, {"order": "spins opposed in all of the Co–Co pairs at 2.66 Å, half at 2.96 Å and all at 5.86 Å (0.2 μB on Co)", "energy_meV_per_magnetic_atom": 31}]}, "measured": ["Measurements find no magnetic order, down to 1.8 K, by magnetisation and heat capacity, on a single crystal (Campbell et al., arXiv:1802.04768, 2018)."], "ground_state": {"method": "r²SCAN", "program": "dft", "energy_above_hull_meV_per_atom": 17}, "notes_on_the_results": {"notes": ["By their coarse meshes of k-points, the list's energies can be several meV off.", "This is the lowest state found from 13 collinear starts. The list's distances and energies, per Co, are from rougher runs with fewer k-points, on the structure relaxed from parallel spins. With the full k-points, and relaxed only where that promised a gain, the best other state lies 11.1 meV per Co higher. The list leaves out further states, from +27 up."]}}